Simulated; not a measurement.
{"formula": "MnTc2O8", "space_group": "C2/m", "property": "one free layer's structure and bands, and the energy to peel it off the crystal", "method": {"name": "r²SCAN+rVV10, with HSE06 for the gap that is marked so", "program": "dft", "known_error": "Layers with moments or a Hubbard U are all but untested against measurement, and in our tests of r²SCAN+rVV10 on others its exfoliation energies lay within the wide scatter of measurements for three crystals and 35% under the one measurement for a fourth, the gaps of 11 monolayers were on average a fifth narrower than tunnelling spectra give on a substrate (which itself narrows them), and the ionisation energies of three dichalcogenides were within 0.15 eV of the usual values on a substrate, so that with the narrow gaps their affinities came out 0.4 to 0.6 eV too large, while wide-gap BN's ionisation energy was 1.5 eV too small. Those tests were all without HSE06."}, "notes": ["The gap is called direct or indirect in the zone of the layer's magnetic cell.", "X lies along the layer's a, and Y along its b.", "The layer's values leave out spin–orbit coupling.", "The free layer keeps the order of spins that it has within the crystal, and no other was tried.", "The shortest contact between the crystal's layers is O–O.", "The layer was relaxed with about 14 Å of vacuum between its images, keeping its symmetry, and wasn't tested for distortions or unstable vibrations. Its cell is converged to about 0.3% by its stress, with any steps made between relaxations in fixed cells.", "The space group and the ground state are the bulk crystal's, as are the sizes of the errors in the later notes, though their warnings about the method hold for the layer too.", "The remaining notes are on the crystal's structure and ground state.", "Without a U, the gap in r²SCAN+rVV10 of a compound with moments on an open d shell can be several times too narrow.", "r²SCAN+rVV10 can choose the wrong magnetic order, or give one to a crystal that really has none."], "caution": "Some of these results are doubtful; see the notes after them.", "values": {"exfoliation_energy_meV_per_Å2": 24.5, "exfoliation_energy_meV_per_atom": 64, "layer_band_gap_eV": 1.4, "layer_gap_is_direct": null, "layer_least_direct_gap_eV": 1.42, "layer_least_direct_gap_at": "Y", "layer_band_gap_hse06_eV": 2.61, "layer_ionisation_energy_eV": 6.94, "layer_electron_affinity_eV": 5.54, "layer_magnetic_order": "antiferromagnetic", "layer_thickness_between_outermost_nuclei_Å": 6.64, "layer_strain_when_freed_percent": {"least": -1.8, "greatest": -0.7}, "layer_spacing_in_the_crystal_Å": 5.44, "shortest_contact_between_layers_Å": 2.88}, "structure": {"free_layer": {"layer_group_in_its_standard_setting": "c2/m11", "cell": {"a": 5.736, "b": 9.703, "gamma": 90.0}, "columns": ["element", "x", "y", "height_Å", "moment_within_its_sphere_μB"], "atoms": [["Mn", 0.0, 0.0, 0.0, 3.97], ["Mn", 0.5, 0.5, 0.0, -3.97], ["Tc", 0.0, 0.6829, -1.707, -0.02], ["Tc", 0.5, 0.1829, -1.707, 0.02], ["Tc", 0.0, 0.3171, 1.707, -0.02], ["Tc", 0.5, 0.8171, 1.707, 0.02], ["O", 0.0, 0.6366, -3.318, -0.01], ["O", 0.5, 0.1366, -3.318, 0.01], ["O", 0.0, 0.8611, -1.582, -0.02], ["O", 0.5, 0.3611, -1.582, 0.02], ["O", 0.2467, 0.6182, -0.93, 0.0], ["O", 0.2533, 0.1182, -0.93, 0.0], ["O", 0.7467, 0.1182, -0.93, 0.0], ["O", 0.7533, 0.6182, -0.93, 0.0], ["O", 0.2467, 0.3818, 0.93, 0.0], ["O", 0.2533, 0.8818, 0.93, 0.0], ["O", 0.7467, 0.8818, 0.93, 0.0], ["O", 0.7533, 0.3818, 0.93, 0.0], ["O", 0.0, 0.1389, 1.582, -0.02], ["O", 0.5, 0.6389, 1.582, 0.02], ["O", 0.0, 0.3634, 3.318, -0.01], ["O", 0.5, 0.8634, 3.318, 0.01]], "relaxed_in": "r²SCAN+rVV10"}, "bulk_crystal": {"cell": {"a": 9.768, "b": 5.844, "c": 5.44, "beta": 91.73}, "sites": [["Mn", "2a", 0, 0, 0], ["Tc", "4i", 0.3264, 0, 0.3052], ["O", "4i", 0.1497, 0, 0.2777], ["O", "4i", 0.3675, 0, 0.6094], ["O", "8j", 0.1126, 0.2547, 0.8305]], "relaxed_in": "r²SCAN+rVV10", "starting_structure": "a guess, made by putting other elements into another crystal's structure, and relaxing or resizing it with learned potentials"}}, "ground_state": {"method": "r²SCAN+rVV10", "program": "dft", "energy_above_hull_meV_per_atom": 2, "magnetic_order": "antiferromagnetic"}, "notes_on_the_results": {"notes": ["The layer's gap comes out indirect, with its valence top at S and its conduction bottom at Y, but by under 0.1 eV, too little for the method to settle.", "In HSE06, by the DFT code, at the same positions and without spin–orbit coupling, the layer's gap is 2.61 eV. The crystal's gap in HSE06 is 2.51 eV.", "The cell given is the layer's magnetic one, with 2 times the area of its chemical cell.", "The remaining notes are on the crystal's structure and ground state.", "The crystal's relaxation began in space group P-3m1 with 11 atoms in the primitive cell, and didn't keep that symmetry."]}, "run_times": {"this_property": ["r²SCAN+rVV10 single point, 10 runs (22 atoms, spin-polarised): from 9 s (12 k-points, cell with vacuum) to 24 s (60 k-points) on 16 vCPUs, summing to 2.5 min.", "r²SCAN+rVV10 relaxation in a fixed cell, 4 runs (22 atoms, 12 k-points, spin-polarised, cell with vacuum, 5 steps): 27 to 52 s each on 16 vCPUs, summing to 2.7 min.", "r²SCAN+rVV10 single point with band energies, 2 runs (22 atoms, 12 k-points, spin-polarised, cell with vacuum): 32 s (bands at 20 k-points) and 47 s (bands at 36 k-points) on 16 vCPUs (Intel Xeon).", "HSE06 single point with band energies (22 atoms, 6 k-points, bands at 4 k-points, spin-polarised, cell with vacuum): 58 s on 32 vCPUs (Intel Xeon).", "HSE06 single point with band energies (22 atoms, 30 k-points, bands at 2 k-points, spin-polarised): 1.7 min on 16 vCPUs (Intel Xeon).", "Together these used 2.7 vCPU-hours."]}}